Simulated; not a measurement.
{"fragment": "AlCl4", "formula": "AlCl4", "face": "Ni₂Al₃(10-11)", "about": "Part of a network of reactions for the thermal atomic layer deposition of Ni2Al3 on itself. The slab was cut from the crystal at rev-vdW-DF2's lattice (a = 4.023, c = 4.895 Å), and is 8.5 Å thick, with its lowest 56% of atoms held and Al outermost. In rev-vdW-DF2 it had the lowest surface energy of 27 endings of 9 low-index faces that aren't polar, each in its smallest cell, at chemical potentials midway between those of the film's equilibria with its two neighbouring solids. In rev-vdW-DF2's tests of this slab with Cl, CO and an adatom, a finer k-mesh than the energies' moved an energy of adsorption by up to 0.01 eV (0.9%), a wider cell (where the site was the same) by 0.01 eV (0.9%), and more held layers by 0.04 eV (2.9%), where the percentages are of those energies' mean size.", "method": "Plane-wave PAW DFT. rev-vdW-DF2 made the structures and vibrations, from starts that learned potentials proposed, and r²SCAN+rVV10, optB88-vdW and RPBE are single points on those structures. optB88-vdW is close kin to rev-vdW-DF2, so their agreement shows little, and RPBE has no dispersion, so it binds large fragments too weakly. A star marks what is adsorbed. Each fragment is alone in its cell on a clean face, where a film that grows is crowded and rough. Energies are electronic, with no zero-point energy unless they say so. The slab is Al60Ni30, with its lowest 50 atoms held, in a cell of 1.21 nm² by 27.5 Å, with a dipole correction. Its k-mesh is 2×2 shifted for structures and 3×3 for energies, which are extrapolated from a Gaussian smearing of 0.2 eV. Each energy had a search for lower electronic states. rev-vdW-DF2's also tested for a magnet, and the other methods have spin only where it found one. Free molecules and solids were relaxed in rev-vdW-DF2 too, in cells and meshes of their own, and each method has one cutoff for them and the slab. Atoms count as bonded within 1.22 times the sum of their covalent radii plus 0.1 Å, and hollows of different stacking aren't told apart. Wavenumbers are with the slab held still, so by the reduced mass the stretch of a bond to one of its atoms is too low, by up to about half where that atom is much the lighter.", "search": "The learned potential PET-MAD relaxed 112 starts, which were made by docking it at random sites. It then tried 96 changes to the lowest. Another learned potential relaxed 144 more starts. DFT relaxed 5 of the proposed structures.", "known_errors": ["Against 9 binding energies of H, O and small molecules on Ru, Rh and Ir, derived from measurements, the mean absolute error was 0.33 eV (29% of the mean size) in rev-vdW-DF2, 0.49 (43%) in r²SCAN+rVV10, 0.33 (29%) in optB88-vdW and 0.29 (25%) in RPBE. In rev-vdW-DF2, all of them were too strong. RPBE's error is mostly that of NH₃ and two alkanes, which it binds too weakly or not at all. In rev-vdW-DF2, 7 differences between them of over 0.2 eV (0.61 on average) were 25% off, and 100% had the right sign. So rev-vdW-DF2 missed our pass mark (0.2 eV and 25%, with differences under 50% off and 85% right in sign). Trends between faces are barely tested. No measured case had a halogen, a precursor or a large ligand, or was on Mo or a compound.", "In all 26 whole reactions that were checked against tabulated enthalpies (of metal halides, carbonyls and RuO₄), all four methods put the way from the gaseous precursor to the film too far uphill, by a mean 1.6 to 1.9 eV a molecule (47% to 57% of the mean size). Their spread doesn't show this error, and how it's shared among the steps is unknown.", "A random 75 early fragments were searched again, about three times as hard and from another seed. In rev-vdW-DF2 that found a state over 0.1 eV lower (3% of a mean formation energy) in 6 of them, by at most 0.8 eV. The larger ones among them had had about 50 to 65 starts on PET-MAD, where later ones have 112."], "first_starts_that_became_something_else_on_PET-MAD": {"AlCl3* + Cl*": 47, "AlCl2* + 2 Cl*": 1}, "formation_energy_eV": {"reaction": "Al(solid) + 4 HCl(g) → AlCl4* + 2 H2(g)", "rev-vdW-DF2": -6.86, "r²SCAN+rVV10": -7.19, "optB88-vdW": -7.26, "RPBE": -5.54, "range": "1.72 eV, 26% of their mean size (0.40 eV without RPBE)", "signs": "agree"}, "in_rev-vdW-DF2": {"bonded": "Al to 3 Al; Cl to 1 Al (×3)", "bonds_to_the_slab_Å": {"Al1–Al(s)": [2.68, 3.11, 3.16], "Cl2–Al(s)": [2.28], "Cl3–Al(s)": [2.44], "Cl4–Al(s)": [2.28]}, "own_bonds_Å": {"Al1–Cl2": 2.55, "Al1–Cl3": 2.33, "Al1–Cl4": 2.59, "Al1–Cl5": 2.12}, "bader_charge_e": -1.95, "bader_charges_e": {"Al1": 1.43, "Cl2": -0.86, "Cl3": -0.86, "Cl4": -0.86, "Cl5": -0.8}, "work_function_eV": {"clean": 3.87, "with_it": 4.92}, "largest_move_of_a_slab_atom_Å": 0.37, "poses_and_their_eV_above_it_on_the_structures_mesh": [["Al to 3 Al; Cl to 1 Al (×3)", 0.0], ["Cl to 1 Al (×2)", 0.17]], "structure_Å": "Al1 0.00 0.00 2.43; Cl2 1.55 2.03 2.35; Cl3 1.98 -1.23 2.50; Cl4 -1.10 -2.34 2.29; Cl5 -0.74 0.41 4.38; Al(s) -1.08 0.68 0.07; Al(s) 1.55 1.52 0.13; Al(s) -0.56 -1.99 0.11; Al(s) 2.10 -1.21 0.06"}, "doubts": ["Some of these results are doubtful; see the notes after them."], "notes_on_the_results": {"doubts": ["In DFT 2 of its 5 starts didn't stay whole, and the lowest of those became AlCl3* + Cl*, so this minimum may be a high and short-lived one, whose energy is no guide to how strongly the face binds it."]}, "run_times": ["a search for a fragment's poses with the learned potential PET-MAD (95 atoms): 833 s on 16 vCPUs (Intel Xeon).", "relaxations with a learned potential, and not DFT (95 atoms): 11 s on one shared H100.", "rev-vdW-DF2 relaxation of a slab, 6 runs (90 to 95 atoms): 31 to 230 s each on 16 vCPUs (AMD EPYC, Intel Xeon).", "rev-vdW-DF2 single point on a slab, with a search for lower electronic states, 3 runs (90 to 95 atoms): 22 to 587 s each on 16 vCPUs (AMD EPYC, Intel Xeon).", "r²SCAN+rVV10 single point on a slab, with a search for lower electronic states, 2 runs (90 to 95 atoms): 163 to 209 s each on 16 vCPUs (Intel Xeon).", "optB88-vdW single point on a slab, with a search for lower electronic states, 2 runs (90 to 95 atoms): 55 to 123 s each on 16 vCPUs (AMD EPYC, Intel Xeon).", "RPBE single point on a slab, with a search for lower electronic states, 2 runs (90 to 95 atoms): 62 to 205 s each on 16 vCPUs (Intel Xeon).", "rev-vdW-DF2 force constants of an adsorbate by finite differences in the DFT code (95 atoms): 519 s on 16 vCPUs (Intel Xeon)."]}